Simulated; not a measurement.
{"material": "amorphous Y₁O₁.₀₉N₀.₂₇ on 4H-SiC", "family": "amorphous insulators on GaN and silicon carbide", "design": {"channel": "4H-SiC", "host": "Y", "guest": null, "share": 0.3, "nitrogen": 0.2}, "what": "one cell of amorphous Y₁O₁.₀₉N₀.₂₇", "formula": "Y41N11O45", "method": "Quenched from the melt with the learned potential PET-MAD, which also gave the vibrations, and relaxed with its cell in r²SCAN (our DFT code). The gap with vibrations is from one snapshot, so its difference from the gap at rest is noisy. A gap is at Γ. It passes over one filled level for every 20 anions, and up to as many empty ones that are spread over fewer than ten atoms. The optical permittivity is from r²SCAN in VASP.", "check_against_measurements": {"summary": "Barriers for holes were compared with 18 photoemission values from three groups, mostly of simple oxides on GaN. A change of insulator within one group's values was 0.63 eV off, against 1.03 eV for predicting no change, but among the metal oxides alone it was hardly better than predicting no change. Barriers for electrons failed the same check (1.6 eV off, no better than no change), and oxynitrides, the interface's own dipole and the other properties are unchecked.", "properties": {"barrier for holes": {"bar": "missed, with an error in a change of 0.63 eV, where 0.5 was allowed and predicting no change gives 1.03", "least_change_taken_as_resolved": "0.65 eV"}}, "failed": {"barrier for electrons": "an error in a change of 1.63 eV, against a bar of 0.50 and 1.60 for predicting no change"}}, "known_limit": "Against 12 measured cases on GaN and SiC, ten of this method's conduction edges were within about 0.8 eV, as often high as low. MgO's was about 3 eV too low, and that of an oxide of Al and Ti 1.5 eV too high. So a change in the barrier for electrons between insulators was no better than predicting none.", "caveats": ["By our own rule, a cell is partly crystallised if its cations' strongest Bragg peak is over half a perfect crystal's. Glassy ones have 0.15 to 0.4 of it, and some lie between.", "The hybrid's gaps of these glasses can miss those of real films by about 2 eV either way. Silica's is 9.9 eV against a measured 8.9 (Afanas'ev and Stesmans, 2000), and MgO's barriers on GaN are 2.3 eV for holes and 0.1 for electrons, against a measured 1.2 and 2.8 (Supardan and colleagues, 2019)."], "quench_ps": 13.8, "partly_crystallised": true, "density_g_cm3": 4.662, "optical_permittivity_zz": 4.114, "gap_ev": {"r2scan": 2.489, "hse06": 3.237, "dielectric_dependent_pbe0": 3.911, "dielectric_dependent_pbe0_with_vibrations": 3.646}, "cations": {"Y": {"anions_around": 5.683, "median_bond_angstrom": 2.287}}, "largest_force_left_ev_angstrom": 0.023, "structure_from_learned_potential": {"lattice_angstrom": [[11.722, 0.0, 0.0], [0.0, 11.722, 0.0], [0.0, 0.0, 11.722]], "sites_fractional": [["Y", 0.2867, 0.6514, 0.7473], ["O", 0.0128, 0.8661, 0.9448], ["Y", 0.7863, 0.3508, 0.5695], ["O", 0.5438, 0.8865, 0.2871], ["O", 0.3719, 0.4602, 0.683], ["O", 0.0975, 0.0226, 0.4784], ["Y", 0.7892, 0.843, 0.6264], ["Y", 0.2354, 0.9088, 0.5836], ["Y", 0.8068, 0.1417, 0.7977], ["Y", 0.5302, 0.355, 0.4351], ["Y", 0.773, 0.6294, 0.4343], ["Y", 0.7783, 0.1187, 0.4559], ["Y", 0.0701, 0.1569, 0.6118], ["O", 0.2541, 0.8726, 0.02], ["O", 0.7021, 0.9397, 0.4856], ["O", 0.6164, 0.449, 0.6123], ["Y", 0.8081, 0.6514, 0.1309], ["O", 0.1251, 0.3709, 0.9668], ["Y", 0.9942, 0.4209, 0.3733], ["O", 0.1201, 0.532, 0.4796], ["O", 0.1815, 0.099, 0.9569], ["N", 0.505, 0.2864, 0.2588], ["O", 0.1501, 0.4582, 0.255], ["O", 0.9005, 0.7751, 0.4841], ["Y", 0.8249, 0.1225, 0.1618], ["N", 0.1503, 0.7832, 0.7317], ["Y", 0.0073, 0.407, 0.7939], ["Y", 0.7497, 0.8965, 0.2943], ["O", 0.8843, 0.504, 0.5082], ["Y", 0.2175, 0.4068, 0.5735], ["O", 0.8321, 0.4272, 0.7342], ["N", 0.6593, 0.7004, 0.5784], ["Y", 0.545, 0.8959, 0.0998], ["N", 0.6312, 0.4984, 0.8588], ["O", 0.6844, 0.0877, 0.2883], ["Y", 0.2788, 0.3964, 0.866], ["O", 0.6592, 0.5228, 0.1196], ["O", 0.9154, 0.2711, 0.8812], ["N", 0.4929, 0.7191, 0.0779], ["Y", 0.3036, 0.6858, 0.0578], ["Y", 0.5028, 0.0869, 0.3129], ["O", 0.3541, 0.437, 0.4304], ["Y", 0.8293, 0.9046, 0.9526], ["O", 0.633, 0.226, 0.5109], ["Y", 0.7721, 0.3918, 0.9388], ["O", 0.9241, 0.8067, 0.2179], ["O", 0.99, 0.2161, 0.1781], ["Y", 0.0475, 0.4894, 0.0969], ["O", 0.4063, 0.7391, 0.6281], ["O", 0.0971, 0.6551, 0.0334], ["Y", 0.0394, 0.2011, 0.9998], ["N", 0.3316, 0.57, 0.9106], ["O", 0.664, 0.248, 0.8501], ["N", 0.4624, 0.0667, 0.1189], ["O", 0.1094, 0.2772, 0.4601], ["O", 0.6284, 0.5036, 0.3772], ["O", 0.8335, 0.3, 0.3815], ["Y", 0.9938, 0.6868, 0.873], ["O", 0.3791, 0.5328, 0.1823], ["O", 0.4253, 0.6927, 0.3948], ["O", 0.9283, 0.5092, 0.9401], ["N", 0.8755, 0.1792, 0.6217], ["Y", 0.162, 0.9345, 0.8569], ["N", 0.3856, 0.9689, 0.4566], ["Y", 0.2417, 0.6024, 0.3549], ["Y", 0.5095, 0.539, 0.9941], ["Y", 0.0807, 0.8225, 0.1184], ["N", 0.17, 0.7786, 0.4513], ["Y", 0.0185, 0.8791, 0.382], ["Y", 0.5331, 0.6346, 0.247], ["O", 0.8881, 0.0788, 0.9897], ["Y", 0.7346, 0.5832, 0.7265], ["O", 0.7272, 0.9363, 0.108], ["Y", 0.4915, 0.5929, 0.5563], ["O", 0.2161, 0.7259, 0.2195], ["Y", 0.5404, 0.2324, 0.0695], ["Y", 0.524, 0.8489, 0.4881], ["O", 0.1544, 0.9626, 0.2391], ["Y", 0.0935, 0.1401, 0.3195], ["N", 0.8933, 0.5041, 0.2221], ["O", 0.151, 0.3036, 0.7148], ["O", 0.7084, 0.7139, 0.2792], ["O", 0.7268, 0.2748, 0.0953], ["O", 0.1258, 0.5396, 0.7203], ["O", 0.8264, 0.7213, 0.9593], ["Y", 0.299, 0.8605, 0.3262], ["O", 0.9031, 0.0313, 0.3251], ["O", 0.8902, 0.697, 0.7119], ["O", 0.4411, 0.3421, 0.9452], ["Y", 0.7326, 0.3949, 0.2433], ["Y", 0.5451, 0.3654, 0.7676], ["Y", 0.275, 0.0506, 0.1027], ["O", 0.1764, 0.037, 0.7054], ["Y", 0.3215, 0.3632, 0.2465], ["O", 0.7768, 0.9533, 0.7818], ["O", 0.2431, 0.1941, 0.2216], ["Y", 0.0466, 0.6727, 0.587]]}, "structure_after_r2scan": {"lattice_angstrom": [[11.624, -0.38, -0.167], [-0.38, 11.886, 0.165], [-0.167, 0.165, 11.666]], "sites_fractional": [["Y", 0.2907, 0.6603, 0.7465], ["O", 0.0174, 0.8664, 0.9448], ["Y", 0.782, 0.3463, 0.5691], ["O", 0.5422, 0.8777, 0.2929], ["O", 0.3747, 0.4557, 0.6866], ["O", 0.0951, 0.0297, 0.4771], ["Y", 0.7987, 0.8381, 0.6274], ["Y", 0.2316, 0.926, 0.5806], ["Y", 0.8051, 0.1349, 0.7982], ["Y", 0.5227, 0.3505, 0.4403], ["Y", 0.7741, 0.6267, 0.4395], ["Y", 0.7823, 0.1184, 0.4525], ["Y", 0.0685, 0.1597, 0.6113], ["O", 0.2633, 0.8783, 0.0235], ["O", 0.7074, 0.9357, 0.4881], ["O", 0.6123, 0.4307, 0.611], ["Y", 0.8079, 0.6532, 0.1365], ["O", 0.1234, 0.3752, 0.9649], ["Y", 0.9911, 0.4243, 0.3722], ["O", 0.125, 0.5375, 0.4752], ["O", 0.1779, 0.0993, 0.9555], ["N", 0.4941, 0.2895, 0.2619], ["O", 0.146, 0.4577, 0.253], ["O", 0.9024, 0.7771, 0.4826], ["Y", 0.8142, 0.1244, 0.1516], ["N", 0.1598, 0.7896, 0.7325], ["Y", 0.0086, 0.4066, 0.7905], ["Y", 0.7466, 0.8962, 0.296], ["O", 0.8882, 0.5043, 0.5101], ["Y", 0.2161, 0.4122, 0.5738], ["O", 0.8312, 0.4212, 0.7318], ["N", 0.667, 0.691, 0.5821], ["Y", 0.5343, 0.9029, 0.106], ["N", 0.6354, 0.4911, 0.8606], ["O", 0.6869, 0.0832, 0.2858], ["Y", 0.278, 0.4037, 0.8641], ["O", 0.6477, 0.5286, 0.1318], ["O", 0.9152, 0.2686, 0.8834], ["N", 0.4991, 0.7222, 0.0764], ["Y", 0.3083, 0.6854, 0.057], ["Y", 0.5123, 0.091, 0.3332], ["O", 0.3519, 0.4327, 0.432], ["Y", 0.8315, 0.8986, 0.9586], ["O", 0.6211, 0.2065, 0.4847], ["Y", 0.7748, 0.3801, 0.9319], ["O", 0.9273, 0.8102, 0.2098], ["O", 0.9776, 0.2259, 0.1738], ["Y", 0.0421, 0.4856, 0.0924], ["O", 0.4243, 0.7274, 0.6322], ["O", 0.0982, 0.6544, 0.0363], ["Y", 0.0448, 0.2021, 0.0034], ["N", 0.3353, 0.5752, 0.9104], ["O", 0.664, 0.2413, 0.8356], ["N", 0.4573, 0.069, 0.1358], ["O", 0.1059, 0.2796, 0.4555], ["O", 0.6298, 0.4974, 0.3808], ["O", 0.8302, 0.3035, 0.3845], ["Y", 0.9949, 0.6901, 0.8748], ["O", 0.3692, 0.5394, 0.1897], ["O", 0.4295, 0.6838, 0.4019], ["O", 0.9306, 0.5079, 0.928], ["N", 0.8738, 0.1803, 0.6222], ["Y", 0.1694, 0.9386, 0.8575], ["N", 0.3944, 0.9683, 0.4645], ["Y", 0.2497, 0.5997, 0.3478], ["Y", 0.5172, 0.5483, 0.9883], ["Y", 0.0895, 0.8185, 0.1183], ["N", 0.1683, 0.7895, 0.452], ["Y", 0.019, 0.8835, 0.3759], ["Y", 0.5344, 0.6372, 0.2484], ["O", 0.8872, 0.076, 0.9871], ["Y", 0.7442, 0.5757, 0.7286], ["O", 0.7211, 0.9371, 0.1064], ["Y", 0.4932, 0.5819, 0.5621], ["O", 0.2276, 0.7305, 0.2199], ["Y", 0.525, 0.238, 0.0819], ["Y", 0.5249, 0.8403, 0.4969], ["O", 0.1571, 0.9632, 0.2412], ["Y", 0.0829, 0.1473, 0.3155], ["N", 0.8906, 0.5035, 0.2162], ["O", 0.1458, 0.3057, 0.714], ["O", 0.7137, 0.7134, 0.2843], ["O", 0.7157, 0.277, 0.095], ["O", 0.1364, 0.5389, 0.7114], ["O", 0.8278, 0.7154, 0.9592], ["Y", 0.302, 0.865, 0.3296], ["O", 0.904, 0.0346, 0.3195], ["O", 0.8999, 0.6939, 0.7085], ["O", 0.4359, 0.3449, 0.9469], ["Y", 0.7237, 0.3954, 0.2448], ["Y", 0.5383, 0.3583, 0.7734], ["Y", 0.2702, 0.0552, 0.107], ["O", 0.1771, 0.0449, 0.7046], ["Y", 0.3122, 0.3663, 0.2457], ["O", 0.7842, 0.945, 0.7826], ["O", 0.2208, 0.2049, 0.1985], ["Y", 0.0524, 0.6732, 0.5807]]}, "run_times": ["r²SCAN and HSE06 on the channel's crystal in our DFT code (8 atoms): 8 s on 16 vCPUs (Intel Xeon).", "melt, quench and vibrations of the glass with PET-MAD, 6 runs (97 atoms): 2,168 to 2,797 s each on 4 vCPUs (AMD EPYC).", "r²SCAN relaxation of the glass in our DFT code, 6 runs (97 atoms): 116 to 589 s each on 16 vCPUs (AMD EPYC, Intel Xeon).", "levels of the glass in our DFT code, once with HSE06 and twice with dielectric-dependent PBE0, 6 runs (97 atoms): 223 to 347 s each on 16 vCPUs (AMD EPYC).", "melt and quench of the insulator on the channel with PET-MAD, 10 runs (271 atoms): 733 to 3,732 s each on 16 vCPUs (AMD EPYC, Intel Xeon).", "r²SCAN relaxation of the stack in our DFT code, 10 runs (367 atoms): 246 to 896 s each on 16 vCPUs (Intel Xeon)."]}